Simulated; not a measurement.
{"series": "The residual resistivity of Ir (fcc) with Ta on sites of Ir", "what_changes": "their number", "about": "These values are gathered from the members' own records, and the series may have further members that aren't given here. A pair of members is compared in the methods that have both. The methods disagree on it if two put it in opposite orders, each by more than any stated margin, and it's otherwise too close to tell if one is within that margin. Signs are counted likewise. A percentage is null where the mean size is within the margin. Agreement between methods doesn't show that they're right.", "quantities": [{"quantity": "the residual resistivity, in µΩ·cm", "methods_and_checks": ["The Kubo–Greenwood formula on plane-wave DFT in VASP, with our own extrapolation from an added scattering rate η to none, in three random supercells of about 200 sites, with their atoms at rest after relaxations by a learned potential and then PBEsol. The cells' scatter leaves a value unsure by several per cent or more, in all the methods alike, so close members' order is unsure. We didn't calculate whether a crystal would hold so much disorder. We compared about 680 of our results with about 3 defects for each 100 sites, in PBEsol, with the dilute limit by another method and program, which they needn't match exactly. In hosts with ample carriers, about 530 defects with no spin gave a median of 0.99 times that limit, with four fifths between 0.78 and 1.22 times, and all between 0.3 and 2.5. Another 70 weak scatterers, whose limit is under 5 µΩ·cm, gave 0.8 to 2.3 times, and 34 that were run with spin 0.2 to 1.9. In semimetals and other hosts with few carriers, 46 gave 0.1 to 3.3 times. That leaves out the cases that we call unresolved and ten whose guests lay in another place, and no larger amount was compared. The functionals share these errors, so their spread is no bound on them. This method narrowly passed its lab check on crystals. r²SCAN (or PBEsol, for three with moments) was off by a factor of 1.32 on average, where our limit for passing is 1.35, against the measured residual resistivities of 21 crystals with 2 to 26% of vacancies or solutes. It gave 0.6 to 1.3 times the measured value, but 3.5 times for one nitride whose perfect crystal is unstable. It put in the right order all ten pairs that differ only in amount, and whose measured values differ by over 20%. None had interstitials or exchanged atoms, and none was of NiAl, TiN, Ru, Mo, Rh or Ir."], "members": [{"member": "2.9 for each 100 of all its sites", "note": "Spin–orbit coupling, which these values lack, raised the resistivity of a lone defect of their sort by 24% in our other runs.", "r²SCAN": 8.2, "PBEsol": 7.6, "LDA": 7.7}, {"member": "5.8 for each 100 of all its sites", "note": "Spin–orbit coupling, which these values lack, raised the resistivity of a lone defect of their sort by 24% in our other runs.", "r²SCAN": 18.4, "PBEsol": 17.0, "LDA": 17.1}, {"member": "12.0 for each 100 of all its sites", "note": "Spin–orbit coupling, which these values lack, raised the resistivity of a lone defect of their sort by 24% in our other runs.", "r²SCAN": 39.1, "PBEsol": 38.0, "LDA": 37.0}], "agreement": {"margin": 2.0, "all methods": {"on_each_member's_sign": {"agree": 3, "disagree": 0}, "on_each_pair's_order": {"agree": 3, "disagree": 0}}, "PBEsol against r²SCAN": {"on_each_member's_sign": {"agree": 3, "disagree": 0}, "on_each_pair's_order": {"agree": 3, "disagree": 0}, "mean_difference": -1.03, "mean_absolute_difference_as_percent_of_the_mean_size": 4.7, "mean_absolute_difference_in_changes_between_members_as_percent_of_their_mean_size": 2.6}, "LDA against r²SCAN": {"on_each_member's_sign": {"agree": 3, "disagree": 0}, "on_each_pair's_order": {"agree": 3, "disagree": 0}, "mean_difference": -1.3, "mean_absolute_difference_as_percent_of_the_mean_size": 5.9, "mean_absolute_difference_in_changes_between_members_as_percent_of_their_mean_size": 5.2}}}]}